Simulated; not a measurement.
{"formula": "Zn2Ge2As3P", "space_group": "C2", "property": "point defect", "of": {"defect": "O on P's site"}, "method": {"name": "r²SCAN supercell at one k-point, searched from several starting structures in PBEsol, corrected for its size, and set against HSE06's band edges", "program": "VASP 6.6.1, with our DFT code for the band edges and the permittivity, and pydefect 0.10.1 for the correction", "known_error": "Twenty donors' levels were 0.15 eV from measured ones on average, but the seven deeper than 0.1 eV were 0.4 off and the worst 1.4; formation energies were 0.5 eV off for Schottky and Frenkel pairs, nearly all in halides, and a like calculation of neutral oxygen vacancies was 0.8 eV off."}, "notes": ["Charges from +1 to −3 were calculated, in a supercell of 48 atoms whose images lie 10.5 Å apart. There, at one mean-value k-point, away from Γ, VASP relaxed 15 defect structures with PBEsol, and then, with r²SCAN, the best at each charge that the defect held. A relaxation stops, often at its first step in the second functional, once it is predicted to gain under 4 meV more in the first or 8 meV in the second, and that gain is counted. One that runs out of steps may have up to 50 meV left. The size correction (after Kumagai and Oba) uses a static permittivity of 14.0 to 14.5 by axis.", "O₂ is taken as no richer than at 1000 K and 1 bar, and all else is at 0 K.", "Only the nearest neighbours are listed, so longer bonds may be left out."], "values": {"host_band_gap_eV": 1.35, "stable_charges": [1, 0, -1], "transition_levels": [{"charges": "+1/0", "above_valence_band_eV": 0.29, "below_conduction_band_eV": 1.06}, {"charges": "0/-1", "above_valence_band_eV": 0.57, "below_conduction_band_eV": 0.78}], "formation_energy_with_fermi_level_at_valence_band_top_eV": {"+1": 1.72, "0": 2.0, "-1": 2.57, "-2": 4.27, "-3": 5.8}, "formation_energy_with_fermi_level_in_mid_gap_eV": 1.89, "growth_for_these_energies": {"favours_the_defect": "most", "chemical_potentials_from_elements_at_0_K_eV": {"O": -3.29, "P": -0.52}, "in_equilibrium_with": ["elemental Ge", "solid ZnGeAs₂ from the Materials Project", "solid Zn₃P₂ from the Materials Project", "solid Zn₃(PO₄)₂ from the Materials Project"]}, "unpaired_electrons": {"+1": 0, "0": 1, "-1": 0}, "capture_of_a_carrier": {"charge_before": 0, "captures": "electron", "zero_phonon_line_eV": 0.78, "relaxation_energy_eV": 0.32, "mean_phonon_energy_meV": 23, "huang_rhys_factor": 14.0, "classical_barrier_to_nonradiative_capture_eV": 0.17, "emission_peak_if_radiative_eV": 0.47, "emission_width_at_300_K_eV": 0.31}}, "structure": {"cell": {"a": 12.393, "b": 5.625, "c": 5.605, "beta": 116.63}, "sites": [["Zn", "4c", 0.1208, 0, 0.8612], ["Ge", "4c", 0.1236, 0.4862, 0.3786], ["As", "2a", 0, 0.7392, 0], ["As", "4c", 0.2499, 0.2404, 0.2488], ["P", "2b", 0, 0.2484, 0.5]], "relaxed_in": "r²SCAN", "starting_structure": "a calculated one from the Open Quantum Materials Database"}, "ground_state": {"method": "r²SCAN", "program": "our DFT code", "energy_above_hull_meV_per_atom": 3, "magnetic_order": "none"}, "notes_on_the_results": {"notes": ["Aligned by the mean electrostatic potential, HSE06's valence-band top lies 0.21 eV below r²SCAN's, and its conduction-band bottom 0.23 eV above r²SCAN's, whose gap is 0.92 eV with the supercell's settings. Unless it is said below, a deep level stays put while those edges move, so its depth changes by that edge's shift.", "At a charge of +1, it has 2 Ge at 2.05 Å and 2 Zn at 2.25 to 2.28 Å, where P had 2 Ge at 2.35 Å and 2 Zn at 2.36 Å. At a charge of 0, with one unpaired electron and 35% of the atoms' spin on one Ge, it has 1 Ge at 1.86 Å and 2 Zn at 2.04 Å, where P had 2 Ge at 2.35 Å and 2 Zn at 2.36 Å, and lies 0.6 Å off the site. At a charge of −1, it has 1 Ge at 1.85 Å and 2 Zn at 2.03 Å, where P had 2 Ge at 2.35 Å and 2 Zn at 2.36 Å, and lies 0.8 Å off the site.", "At a charge of −3 it or the atoms near it can rearrange, but the best such structure that was found misses being stable by 0.53 eV where it comes nearest: it has 2 Zn at 1.95 Å and 1 Ge at 1.95 Å, where P had 2 Ge at 2.35 Å and 2 Zn at 2.36 Å, and lies 1.1 Å off the site, and one Ge atom has moved 0.8 Å towards the defect's site.", "These energies put the crystal 3 meV per atom above its competing phases of other formulas, which is within the functional's error, so it is taken as level with them, which narrows the chemical potentials' range or fixes them.", "At a charge of 0 the defect can capture an electron from the conduction-band bottom, which frees 0.78 eV. The atoms then move, by 2.9 amu^½ Å in mass-weighted distance, and give 0.32 eV to phonons, so the emission peaks at 0.47 eV. Of that relaxation, 0.02 eV is the correction for the cell's size, mostly for the ions' polarisation beyond it. The motion and its forces are only those within the cell. By the forces that set off that motion, the phonons' mean energy is 23 meV, and so the Huang–Rhys factor is 14. That makes the band 0.20 eV wide at half its height in the cold, and 0.31 eV at 300 K. The two states' parabolas cross 0.17 eV up, which is the classical barrier to capture without light. Any error in HSE06's gap passes into these energies. Stiff modes rule the phonons' mean energy, so the Huang–Rhys factor is a lower bound. In our tests in GaN, this method's emission peaks were 0.15 to 0.9 eV too low.", "The remaining notes are on the crystal's structure and ground state.", "At its size, the gap in r²SCAN is typically 20 to 40% too narrow, by our tests, and can be under half the real one."]}, "run_times": {"this_property": ["Our DFT code, r²SCAN single point (8 atoms, 48 k-points): 7 s on 4 vCPUs (AMD EPYC).", "Our DFT code, HSE06 single point with band energies (8 atoms, 5×5×5 k-mesh, bands at 3 k-points): 2.2 min on 16 vCPUs (AMD EPYC).", "Our DFT code, r²SCAN single point with band energies (8 atoms, 5×5×5 k-mesh, bands at 4 k-points): 10 s on 4 vCPUs (AMD EPYC).", "Our DFT code, r²SCAN DFPT Γ-point phonons, permittivity and Born charges with their ground state (8 atoms, 128 k-points, 432-point k-mesh for the density and further k-points of its own for the field's response): 2.5 min on 16 vCPUs (AMD EPYC).", "pydefect, finite-size charge corrections, 18 runs: 2 to 3 s each on 4 vCPUs, summing to 41 s.", "Its runs, timed or not, include those on the perfect crystal, and any on an element, but not those behind its hull of competing phases."]}}